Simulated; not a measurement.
{"formula": "Rh3InSnSe2", "space_group": "R-3m", "property": "plasma frequency and Fermi velocity", "method": {"name": "r²SCAN", "program": "The DFT code and BoltzTraP2 26.3.1", "known_error": "In our tests on 28 metals, its plasma frequencies missed the measured ones by 13% in the median and were mostly too high, most of all in the magnets Fe and FeSn, at 1.7 and 2.6 times the measured."}, "notes": ["BoltzTraP2 interpolated the bands from 189 irreducible k-points. The sums over the Fermi surface are at 300 K, without spin–orbit coupling. The plasma frequency is Drude's, unscreened. All electrons are taken to have one mean free path λ, which isn't calculated. Correlations that make electrons heavier are left out."], "structure": {"cell": {"a": 5.733, "c": 13.841}, "sites": [["Rh", "9d", 0.5, 0, 0.5], ["In", "3b", 0, 0, 0.5], ["Sn", "3a", 0, 0, 0], ["Se", "6c", 0, 0, 0.2909]], "relaxed_in": "r²SCAN", "starting_structure": "a calculated one, made by putting other elements into a structure from the Materials Project or the Crystallography Open Database and relaxing it with the learned potential PET-OMat"}, "values": {"plasma_frequency_eV": 1.75, "rms_fermi_velocity_1e5_m_per_s": 3.31, "resistivity_times_mean_free_path_1e-16_ohm_m2": 60.3, "lowest_plasma_frequency_eV": 1.68, "highest_plasma_frequency_eV": 1.79, "resistivity_times_mean_free_path_along_best_axis_1e-16_ohm_m2": 58.3, "resistivity_times_mean_free_path_along_worst_axis_1e-16_ohm_m2": 64.9}, "ground_state": {"method": "r²SCAN", "program": "dft", "energy_above_hull_meV_per_atom": 27, "magnetic_order": "none"}, "notes_on_the_results": {"notes": ["The plasma frequency is 1.79 eV in the ab plane and 1.68 along c, with a root mean square of 1.75. On their own k-mesh, these sums have 0.20 states per eV and atom at the Fermi level.", "The resistivity times λ is 58.3 × 10⁻¹⁶ Ω m² in the ab plane and 64.9 along c, with a harmonic mean of 60.3."]}, "run_times": {"this_property": ["r²SCAN single point with band energies, 2 runs (7 atoms, 7×7×7 k-mesh): 11 s (bands at 65 k-points) and 18 s (bands at 189 k-points) on 4 vCPUs (AMD EPYC).", "r²SCAN single point with band energies (7 atoms, 7×7×7 k-mesh, bands at 320 k-points): 10 s on 16 vCPUs (AMD EPYC).", "BoltzTraP2, band interpolation and Boltzmann transport, 2 runs (7 atoms, 5 bands): 3 s (189 irreducible k-points) and 4 s (65 irreducible k-points) on 4 vCPUs (AMD EPYC).", "Together these used 5.1 vCPU-minutes."]}}